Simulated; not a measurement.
{"material": "amorphous Si₄₉C₄₀H₁₁ at 2.428 g/cm³", "nominal_atomic_percent": {"C": 40.0, "H": 11.0, "Si": 49.0}, "how_its_cells_were_made": "Learned potentials (NEPs) cooled 6 melts of about 109 atoms (starting temperature 3400 to 3800 K) at 32 to 130 K/ps, at the stated density. Of several coolings of each, the amorphous one of lowest energy was annealed by the learned potential PET-MAD. The amorphous ones were 6 from the NEP fitted to PBEsol. VASP, in r²SCAN+rVV10 without spin, then relaxed each glass's atoms at 0 K. Springs hindered gas molecules from forming while it was hot. The density is an input. So fast a quench leaves far more dangling bonds than a real film has, and the composition may really crystallise or unmix.", "cell": "Number 5 of 6. One cell's values scatter about the glass's.", "atoms_in_the_cell": {"C": 43, "H": 12, "Si": 53}, "structure": {"method": "A learned potential's quench, last relaxed in r²SCAN+rVV10 by our DFT code.", "cubic_cell_side_angstrom": 11.132, "positions_angstrom": {"C": [[2.15, 10.57, 8.76], [0.72, 7.68, 9.39], [1.22, 3.85, 4.27], [5.17, 0.57, 1.85], [5.26, 8.66, 9.75], [10.33, 10.68, 8.46], [9.54, 4.26, 0.75], [1.56, 6.47, 4.67], [3.11, 2.08, 2.85], [4.58, 3.27, 0.46], [7.84, 1.88, 6.12], [5.47, 7.96, 1.61], [3.71, 10.03, 3.3], [7.37, 2.19, 0.71], [7.12, 10.55, 8.1], [0.66, 2.38, 8.37], [8.05, 10.5, 10.67], [3.93, 4.92, 5.8], [3.83, 3.26, 8.77], [3.13, 7.58, 7.55], [2.81, 8.92, 0.36], [10.02, 4.34, 6.11], [4.99, 0.53, 10.09], [9.14, 7.08, 7.13], [0.82, 6.6, 1.36], [1.72, 4.91, 8.13], [3.62, 5.34, 2.48], [6.88, 5.12, 2.06], [10.21, 5.09, 9.13], [2.3, 0.65, 0.63], [11.04, 9.58, 0.09], [8.18, 3.27, 3.7], [10.47, 1.39, 11.07], [6.28, 7.94, 7.08], [9.76, 5.79, 3.46], [3.42, 6.11, 10.51], [8.87, 8.16, 9.56], [8.71, 2.29, 9.22], [4.44, 7.6, 4.72], [8.89, 7.63, 1.58], [1.61, 3.71, 0.16], [7.06, 4.33, 7.48], [7.12, 5.75, 5.17]], "H": [[0.98, 0.98, 4.23], [6.96, 8.31, 4.45], [8.17, 9.44, 5.84], [0.1, 0.15, 2.27], [8.07, 0.82, 6.07], [10.98, 5.07, 9.91], [10.32, 1.78, 4.94], [2.59, 1.33, 6.61], [0.17, 2.59, 2.15], [7.06, 6.71, 10.96], [6.65, 9.85, 3.29], [4.59, 1.03, 7.35]], "Si": [[0.96, 7.55, 3.14], [4.32, 7.86, 11.11], [2.86, 2.52, 0.93], [2.2, 6.6, 8.91], [8.52, 1.21, 10.89], [2.69, 8.79, 2.31], [7.07, 6.89, 1.31], [6.84, 5.18, 9.17], [4.83, 8.04, 8.17], [2.36, 9.35, 7.21], [2.32, 5.45, 0.87], [5.16, 4.21, 2.06], [7.36, 2.45, 7.88], [0.02, 10.19, 6.76], [0.49, 9.65, 9.37], [8.66, 10.01, 8.92], [11.1, 4.16, 7.72], [1.04, 8.1, 0.14], [2.65, 4.94, 4.09], [5.91, 4.48, 5.9], [1.94, 3.43, 9.37], [6.69, 2.56, 4.74], [9.73, 7.69, 3.42], [1.51, 0.89, 7.55], [5.05, 2.04, 3.15], [10.09, 5.95, 1.57], [3.17, 10.75, 10.43], [6.27, 10.29, 9.74], [11.12, 5.12, 4.71], [4.07, 9.49, 5.09], [6.44, 9.75, 6.65], [5.66, 1.65, 0.42], [5.08, 1.73, 8.59], [3.23, 4.25, 7.32], [1.59, 2.25, 3.78], [8.01, 3.52, 1.7], [9.26, 2.78, 5.19], [7.59, 7.37, 8.39], [3.15, 6.75, 5.79], [3.36, 0.37, 2.21], [9.45, 8.48, 5.83], [4.21, 7.15, 2.84], [10.37, 1.43, 9.17], [8.82, 4.11, 10.03], [10.15, 6.99, 8.8], [7.93, 5.11, 3.65], [5.47, 9.89, 2.4], [8.45, 5.39, 6.52], [10.98, 3.04, 0.71], [4.6, 4.5, 10.11], [0.4, 0.13, 0.8], [6.22, 7.34, 5.3], [9.13, 8.97, 0.12]]}}, "density": {"method": "It's an input.", "g_per_cm3": 2.43}, "pressure": {"method": "The static pressure at that density, in r²SCAN+rVV10 by our DFT code.", "known_error": "It was within 1.5 GPa of VASP's in 19 films. It depends on the quench, and isn't a prediction of a deposited film's stress.", "gpa": -9.2}, "thermal_conductivity": {"method": "Calculated by the harmonic theory of Allen and Feldman, in r²SCAN+rVV10 without spin, by our plane-wave PAW DFT code. That relaxed the cell's atoms again at its volume, to 0.003 eV/Å, and found its force constants by perturbation theory, at 500 eV and the k-point (¼, ¼, ¼). They were interpolated to 4×4×4 wavevectors, with the long-ranged forces of the Born charges. A mode's diffusivity sums its couplings to the others by the heat flux, and we gave that sum's delta function a Gaussian's standard deviation of 1.6 meV, which is four spacings of the lower half of the modes. The modes have Bose–Einstein statistics, and the structure is frozen at every temperature. Anharmonicity, the long free paths of sound waves, any electrons' heat and a film's interfaces are left out.", "known_error": "It failed its check, and can read far too low. For 17 films of silicon nitride, silicon and carbon at room temperature, it gave a median 0.7 of the measured value, and 0.4 to 1.0 for eight in ten. It told them apart no better than one constant does. Hydrogenated silicon came out at a third of the measured value, and a bulk diamond-like carbon at under a tenth. Three carbon films read 0.8 to 1.5 at room temperature, and 0.4 to 0.9 at 100 K.", "cautions": ["Some of these results are doubtful; see the notes after them."], "at_300_k_w_per_m_k": 1.02, "along_x_y_and_z_at_300_k_w_per_m_k": [1.19, 0.976, 0.888], "by_temperature_w_per_m_k": {"100 K": 0.43, "150 K": 0.664, "200 K": 0.828, "250 K": 0.941, "300 K": 1.02, "400 K": 1.12, "500 K": 1.17, "600 K": 1.2}, "notes_on_the_results": {"cautions": ["In this cell, halving or doubling the Gaussian changes the value at 100 K by 19%."]}}, "dielectric_response": {"method": "Perturbation theory in r²SCAN+rVV10 by our DFT code, on a shifted 2×2×2 mesh, with the ions' part from the harmonic modes at Γ. One soft mode can dominate that part in a cell.", "known_error": "These weren't checked against measurements, and defect levels in a quenched cell's gap can inflate them. In 16 cells the electronic constant was a median 7% above that of a method in VASP, and the static one 11%.", "electronic_dielectric_constant": 8.26, "static_dielectric_constant": 12.7, "mean_born_charges_e": {"C": -2.65, "H": -0.6, "Si": 2.28}}, "run_times": ["r²SCAN+rVV10 relaxation, perturbation theory with a field and Allen–Feldman sums in our DFT code (108 atoms): 637 s on 16 vCPUs (AMD EPYC)."]}